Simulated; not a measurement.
{"formula": "CaBiS2F", "space_group": "P4/nmm", "property": "surface energy and band edges", "of": {"face": "(1 1 2)", "termination": "CaS, with Bi at 0.18 Å beneath it as cut"}, "method": {"name": "r²SCAN+rVV10 on a slab, with HSE06 for the band edges that are marked so", "program": "dft", "known_error": "In our tests on ten faces, ionisation energies were on average 0.4 eV off in HSE06 and 0.8 in r²SCAN, and up to 1.1 and 1.7 too low (MgO), and seven faces' affinities 0.3 and 0.4 eV off on average, and up to 0.9 and 1.2; the surface energy is untested."}, "notes": ["Layers, chains or molecules can stay where the learned potential left them, with forces under the limit, so the outer atoms' moves are unsure.", "The cut breaks 4.9 Bi–S (2.80 Å), 4.9 Ca–F (2.36 Å) and 4.9 Ca–S (3.02 Å) bonds per nm², besides 2.4 Bi–S (3.39 Å) contacts, for the two new faces together.", "The slab is bare and stoichiometric. A learned potential (PET-OMat) chose its cut and starting positions, from which r²SCAN+rVV10 relaxed it, with its middle held. A reconstruction may have been missed.", "The remaining notes are on the crystal's structure and ground state.", "The ground state's two gaps alone don't show whether spin–orbit coupling has inverted the bands.", "Without spin–orbit coupling, the gap in r²SCAN+rVV10 of a compound of Pb, Bi or Po can be far wider than the real one, as it is in PbTe and Bi₂Te₃.", "With spin–orbit coupling a gap in r²SCAN+rVV10 is usually too narrow, unless the bands are inverted, so it needn't be nearer the real one than the gap without."], "caution": "Some of these results are doubtful; see the notes after them.", "values": {"surface_energy_J_per_m2": 0.57, "ionisation_energy_eV": 4.74, "electron_affinity_eV": 3.83, "ionisation_energy_hse06_eV": 4.85, "electron_affinity_hse06_eV": 3.74, "gap_at_face_eV": 0.91, "tensile_surface_stress_averaged_over_directions_N_per_m": 0.2, "outer_atoms_move_out_from_slab_middle_A": {"S": -0.03, "Ca": -0.59}}, "structure": {"origin_choice": 2, "cell": {"a": 3.93, "c": 13.745}, "sites": [["Ca", "2c", 0.25, 0.25, 0.0945], ["Bi", "2c", 0.25, 0.25, 0.6371], ["S", "2c", 0.25, 0.25, 0.3905], ["S", "2c", 0.25, 0.25, 0.8187], ["F", "2a", 0.75, 0.25, 0]], "relaxed_in": "r²SCAN+rVV10", "starting_structure": "a calculated one from the Alexandria database", "slab": {"atoms": 70, "thickness_A": 18.0, "surface_cell": {"a": 5.56, "b": 14.83, "gamma": 90.0}}}, "ground_state": {"method": "r²SCAN+rVV10", "program": "dft", "energy_above_hull_meV_per_atom": 26, "magnetic_order": "none"}, "notes_on_the_results": {"notes": ["The final run leaves forces of up to 0.31 eV/Å, so the slab isn't fully relaxed.", "The values leave out spin–orbit coupling, which takes the crystal's gap from 0.91 to 0.37 eV, and can move both band edges. If it inverts the bands, the real face may have states that cross the gap.", "Another cut of this face gives 0.62 J/m²."]}, "run_times": {"this_property": ["The learned potential PET-OMat, first guess at the structure, which DFT may not use (10 atoms): 9 s on 4 vCPUs (AMD EPYC).", "The learned potential PET-OMat, screening and relaxations of candidate slabs, 3 runs (at most 128 atoms): from 45 s (1 face) to 3.9 min (13 faces) on 16 vCPUs, summing to 5.5 min.", "r²SCAN+rVV10 relaxation in a fixed cell (10 atoms, 25 k-points, cell with vacuum, 5 steps): 22 s on 4 vCPUs (Intel Xeon).", "r²SCAN+rVV10 relaxation in a fixed cell, 7 runs (cell with vacuum): from 4 s (20 atoms, 25 k-points, 2 steps) to 2.6 min (70 atoms, 6 k-points, 6 steps) on 16 vCPUs, summing to 6.7 min.", "r²SCAN+rVV10 single point, 7 runs: from 10 s (10 atoms, 72 k-points) to 28 s (20 atoms, 36 k-points, cell with vacuum) on 4 vCPUs (Intel Xeon), summing to 2.1 min.", "r²SCAN+rVV10 single point, 9 runs (cell with vacuum): from 7 s (30 atoms, 10 k-points) to 60 s (70 atoms, 8 k-points) on 16 vCPUs, summing to 5.2 min.", "r²SCAN+rVV10 single point with band energies, 4 runs (cell with vacuum): from 14 s (20 atoms, 36 k-points, bands at 23 k-points) to 3.5 min (70 atoms, 8 k-points, bands at 18 k-points) on 16 vCPUs (Intel Xeon), summing to 7.1 min.", "r²SCAN+rVV10 single point with band energies, 2 runs (10 atoms, bands at 1 k-point): 8 s (36 k-points) and 17 s (98 k-points) on 4 vCPUs (Intel Xeon).", "HSE06 single point with band energies (10 atoms, 98 k-points, bands at 1 k-point): 21 s on 16 vCPUs (AMD EPYC).", "HSE06 single point, 4 runs (cell with vacuum): from 16 s (10 atoms, 16 k-points) to 2.8 min (50 atoms, 3 k-points) on 16 vCPUs (Intel Xeon), summing to 6.6 min.", "Together these used 8.6 vCPU-hours.", "These runs were for 4 cuts of its faces together."]}}